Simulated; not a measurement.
{"compound": "Ti(hmds)2Cl2", "formula": "C12H36Cl2N2Si4Ti", "g_per_mol": 439.5, "ligands_with_charges_guessed_from_their_bond_lengths": {"hmds": "C[Si](C)(C)[N-][Si](C)(C)C, bound by 1 N", "Cl": "[Cl-], bound by 1 Cl"}, "crystal": "The start is a measured structure (at 173 K, Yu et al., 2009, doi:10.1021/om900070k; COD 4069189). As it's used here, it's in P2_12_12_1 and is made of molecules, with 4 C12H36Cl2N2Si4Ti in a primitive cell.", "method": "Plane-wave PAW DFT in VASP 6.6.1, at 520 eV, without spin–orbit coupling. rev-vdW-DF2 relaxed the crystal, with its cell and in its starting symmetry unless a mode at Γ proved clearly unstable, and the free molecule. r²SCAN-D4, r²SCAN+rVV10 and, in all but the dearest crystals, PBE0-D4 are single points on those structures. The compound is taken to stay this crystal and to evaporate whole: melting, other crystal forms, the loss of a ligand and decomposition weren't calculated, so a value doesn't show that it can be sublimed. Each molecule is in a cube that keeps it over 9 Å from its images, with a dipole correction. The crystal's k-mesh is 2×2×1 for its energies, in a primitive cell of 12.2×13.3×14.7 Å, and repeats over at least 10.5 Å for its relaxation. PBE0's exact exchange is cut off at 7 Å in both phases. No larger or smaller molecule was tried in the vapour. Its vibrations weren't calculated, so it has no vapour pressure, and the crystal's stability is untested.", "known_errors": ["In a check against measurements, rev-vdW-DF2 met our marks for enthalpies and temperatures, but missed our mark for changes between like compounds. They're mostly halides, carbonyls, cyclopentadienyls and β-diketonates, with no amide or alkoxide. Some vibrations, single points and gases' shapes were redone after its first scores.", "On 69 measured crystals the enthalpy's mean error was 13% in rev-vdW-DF2, 13% in r²SCAN-D4, 19% in r²SCAN+rVV10 and 11% in PBE0-D4, with biases of +8%, +3%, +17% and +3%. Part of that is the measurements', as two of one compound differ by 13% on average, in the 39 that have several. In rev-vdW-DF2 the change between 92 like pairs was off by 14 kJ/mol (81% of its mean size), with the right sign in 40 of the 53 changes of 10 kJ/mol or more.", "On 29, the kelvins at which a measured pressure is reached were off by 8%, 12%, 8% and 12%, in that order of methods, and the pressures by a mean 1.0, 1.6, 1.0 and 1.7 powers of ten. For the 16 metal-organics, hypothetical packings included, log10 of the calculated pressure over the measured one averaged +1.2, +1.9, +0.1 and +2.4, and 9 M(acac)3's entropies of sublimation were 12 to 20% too high, which r²SCAN+rVV10's high enthalpies offset.", "Hypothetical packings were off by 24% in 25 enthalpies and 15% in 6 temperatures, in rev-vdW-DF2. The worst temperature, ZrBr4's, was off by -44%.", "A second DFT program, our DFT code, repeated 44 early crystals' static energies on the same structures. It differed by a mean 1.5% in r²SCAN+rVV10, but was always lower in rev-vdW-DF2: by 4 to 7% for compounds with carbon, and by up to 18% for halides.", "In small crystals, 680 eV (six tested) or finer grids (five) moved the static energies by 0.6% at most. Another 3 Å on the least vacuum and the mesh's least repeat (eleven) moved them by up to 0.3%, or 2% in SbI3. A larger cell for the vibrations moved six crystals' entropies by up to 1.6%, and their lowest optical modes by up to 7%, but in 39 whose first cell had forces of over 0.04 eV/Å it moved the entropy by up to 6%, and in 17 of those a low mode by 10 to 58%. ", "For a random 30 early molecules of over 35 atoms, a longer search of the gas's shapes, from another seed, gained at most 0.6 kJ/mol (0.3% of the static energy). "], "spin": {"net_unpaired_electrons": "0", "about": "No other spin of the crystal's own molecule was calculated."}, "sublimation": [{"change": "Ti(hmds)2Cl2, crystal → Ti(hmds)2Cl2, gas", "static_energy_kJ_per_mol": {"rev-vdW-DF2": 121.5, "r²SCAN-D4": 104.3, "r²SCAN+rVV10": 119.4, "PBE0-D4": 104.4, "range": "17.2 kJ/mol, 15% of their mean size"}, "enthalpy_at_298_K_kJ_per_mol_guessed_as_2RT_less": {"rev-vdW-DF2": 116.5, "r²SCAN-D4": 99.3, "r²SCAN+rVV10": 114.5, "PBE0-D4": 99.5, "range": "17.2 kJ/mol, 16% of their mean size"}}], "parts_of_the_first_static_energy_kJ_per_mol": {"parting_the_rigid_molecules_in_rev-vdW-DF2": 127.8, "their_relaxing_in_the_gas_in_rev-vdW-DF2": -6.3, "the_D4_term_of_r²SCAN-D4": 77.9, "the_D4_term_of_PBE0-D4": 123.7}, "in_rev-vdW-DF2": {"mean_bonds_Å": {"measured": {"Ti–Cl": 2.235, "Ti–N": 1.879}, "relaxed_crystal": {"Ti–Cl": 2.247, "Ti–N": 1.887}, "gas": {"Ti–Cl": 2.237, "Ti–N": 1.894}}, "crystal": {"density_g_per_cm3": 1.231, "short_contacts_between_molecules_Å": {"H···H": 2.11, "Cl···H": 2.82, "Si···H": 3.29}, "space_group": "P2_12_12_1", "hall_symbol": "P 2ac 2ab", "cell_Å_and_degrees": [12.163, 13.291, 14.671, 90.0, 90.0, 90.0], "fractional_sites": "Ti 0.7833 0.2909 0.1919; Cl 0.9178 0.1964 0.1308; Cl 0.7719 0.4372 0.1160; Si 0.8295 0.2077 0.3905; Si 0.9097 0.4201 0.3398; Si 0.5267 0.2822 0.2265; Si 0.6306 0.1464 0.0784; N 0.8283 0.3112 0.3136; N 0.6454 0.2287 0.1743; C 0.7793 0.2484 0.5066; C 0.9734 0.1554 0.3961; C 0.7382 0.1024 0.3504; C 0.8230 0.5366 0.3341; C 0.9677 0.4200 0.4591; C 0.0294 0.4228 0.2585; C 0.5640 0.3532 0.3330; C 0.4628 0.3752 0.1457; C 0.4238 0.1842 0.2619; C 0.6990 0.0220 0.1018; C 0.4836 0.1144 0.0517; C 0.6884 0.2083 0.9736; H 0.8487 0.2641 0.5525; H 0.7294 0.1884 0.5379; H 0.7285 0.3170 0.5033; H 0.9998 0.1296 0.3281; H 0.9765 0.0901 0.4425; H 0.0344 0.2102 0.4204; H 0.6506 0.1230 0.3492; H 0.7478 0.0398 0.3993; H 0.7605 0.0737 0.2826; H 0.7766 0.5438 0.2701; H 0.8764 0.6033 0.3403; H 0.7647 0.5382 0.3918; H 0.9031 0.4282 0.5112; H 0.0202 0.4877 0.4635; H 0.0192 0.3548 0.4767; H 0.0799 0.3544 0.2665; H 0.0816 0.4886 0.2732; H 0.0035 0.4275 0.1867; H 0.5978 0.3040 0.3865; H 0.4871 0.3862 0.3596; H 0.6226 0.4149 0.3216; H 0.3825 0.4008 0.1721; H 0.4493 0.3445 0.0768; H 0.5163 0.4417 0.1386; H 0.3808 0.1495 0.2042; H 0.3607 0.2212 0.3043; H 0.4612 0.1238 0.3032; H 0.7892 0.0263 0.1039; H 0.6758 0.9690 0.0472; H 0.6698 0.9899 0.1668; H 0.4488 0.0594 0.0997; H 0.4840 0.0788 0.9837; H 0.4278 0.1793 0.0472; H 0.6450 0.2796 0.9603; H 0.6754 0.1590 0.9139; H 0.7768 0.2245 0.9785"}, "gas": {"Ti(hmds)2Cl2": {"search": "The learned potential OrbMol-v2 relaxed 40 shaken starts, with any groups turned, and no other isomer tried. DFT relaxed the shape that it has in the crystal's start, and the potential's lowest. The second ended lower, by 0.9 kJ/mol.", "ligand_atoms_at_bonding_distance": "Ti has 2 Cl and 2 N", "dipole_D": 2.93, "structure_Å": "Ti -0.238 -0.392 -0.633; Cl -1.474 0.513 -2.267; Cl 0.084 -2.541 -1.150; Si -1.719 1.439 1.417; Si -2.277 -1.596 1.515; Si 2.523 0.146 0.883; Si 2.177 1.046 -2.062; N -1.288 -0.221 0.932; N 1.494 0.376 -0.548; C -3.500 1.800 0.929; C -0.673 2.731 0.537; C -1.428 1.715 3.257; C -3.449 -2.106 0.138; C -1.227 -3.045 2.085; C -3.303 -1.165 3.040; C 4.025 -0.915 0.466; C 3.053 1.810 1.590; C 1.638 -0.799 2.245; C 1.865 -0.133 -3.492; C 1.454 2.744 -2.412; C 4.048 1.276 -1.993; H -3.611 1.698 -0.162; H -3.750 2.841 1.195; H -4.242 1.146 1.408; H 0.406 2.620 0.708; H -0.980 3.710 0.945; H -0.848 2.760 -0.547; H -2.050 1.087 3.907; H -1.653 2.769 3.493; H -0.372 1.539 3.521; H -4.092 -1.264 -0.163; H -4.101 -2.929 0.477; H -2.907 -2.451 -0.755; H -0.555 -3.441 1.313; H -1.908 -3.858 2.389; H -0.627 -2.771 2.967; H -2.671 -1.036 3.931; H -3.955 -2.035 3.228; H -3.953 -0.285 2.944; H 3.755 -1.721 -0.236; H 4.384 -1.392 1.393; H 4.863 -0.351 0.036; H 3.840 1.658 2.347; H 2.211 2.316 2.088; H 3.451 2.495 0.827; H 0.735 -0.303 2.622; H 2.353 -0.901 3.080; H 1.361 -1.815 1.925; H 2.287 -1.127 -3.276; H 2.370 0.260 -4.391; H 0.801 -0.260 -3.734; H 0.367 2.716 -2.572; H 1.919 3.151 -3.326; H 1.664 3.446 -1.589; H 4.411 1.844 -1.124; H 4.319 1.852 -2.895; H 4.591 0.322 -2.038"}}}, "run_times": ["r²SCAN single point on a molecule, to choose its spin, in VASP (57 atoms): 144 s on 16 vCPUs (AMD EPYC).", "rev-vdW-DF2 relaxation of a crystal and its cell in VASP (228 atoms): 1,216 s on 32 vCPUs (Intel Xeon).", "single points on a crystal, up to r²SCAN+rVV10, in VASP (228 atoms): 625 s on 32 vCPUs (AMD EPYC).", "single points on a crystal, up to PBE0, in VASP (228 atoms): 4,347 s on 32 vCPUs (AMD EPYC).", "rev-vdW-DF2 single point on a molecule in its crystal's shape, in VASP (57 atoms): 193 s on 16 vCPUs (AMD EPYC).", "a search of a molecule's shapes, with the learned potential OrbMol-v2 (57 atoms): 187 s on 8 vCPUs (Intel Xeon).", "rev-vdW-DF2 relaxation of a molecule in VASP, 2 runs (57 atoms): 1,167 to 1,233 s each on 16 vCPUs (AMD EPYC, Intel Xeon).", "single points on a molecule, up to r²SCAN+rVV10, in VASP (57 atoms): 870 s on 16 vCPUs (AMD EPYC).", "single points on a molecule, up to PBE0, in VASP (57 atoms): 828 s on 16 vCPUs (Intel Xeon)."]}